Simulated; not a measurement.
{"formula": "(ClF2)(BF4)", "space_group": "P2_1/c", "property": "orbital make-up of the electronic states", "method": {"name": "r²SCAN+rVV10, with Löwdin's projections of the states", "program": "our DFT code", "known_error": "In our tests on 61 crystals, our DFT code and VASP agreed within 0.05 eV on a centre and 1 point on a share nine times in ten, but another choice of orbitals often changes a share by 10 to 60% of itself, and typically moves a centre by 0.1 eV, or by 0.3 for an early metal's d and 0.7 for a metal's p."}, "notes": ["Our DFT code projects the states on free atoms' orbitals, made orthogonal by Löwdin's method, and our own script averages over energy, so counts and shares are approximate.", "A shell's centre is the mean energy of the middle 80% of its filled states, over all its element's atoms, and its marks are the means around their 10% and 90% points. Its count includes its share of the bonds, so a formally empty shell has one too.", "What a shell has below the lowest energy that is counted, as in the 2s bands of N, O and F, is left out, so its count can be short.", "Energies are from the valence-band top, and states are counted down to −12 eV. A shell may have gaps between its marks, so its centre is a mean and needn't be a level. Weight in a distant band can pull a mark far out, and the centre too.", "The shares of the highest filled and the lowest empty state are means over any states that are degenerate with them. Those within 0.3 eV can differ, since a flatter band nearby can outweigh that state.", "The rest of the states lies in shells that aren't named, such as most elements' outer s, or in no orbital, as between the atoms.", "The remaining notes are on the crystal's structure and ground state.", "In a crystal of molecules, the gap in r²SCAN+rVV10 was typically 35 to 45% narrower than by G₀W₀ in our tests."], "structure": {"cell": {"a": 5.5, "b": 8.71, "c": 9.557, "beta": 115.67}, "sites": [["B", "4e", 0.0678, 0.002, 0.3183], ["Cl", "4e", 0.3302, 0.7228, 0.1131], ["F", "4e", 0.0833, 0.6562, 0.8635], ["F", "4e", 0.1375, 0.0149, 0.1977], ["F", "4e", 0.2107, 0.545, 0.2336], ["F", "4e", 0.2232, 0.0902, 0.4451], ["F", "4e", 0.4319, 0.6458, 0.5352], ["F", "4e", 0.4801, 0.2265, 0.7138]], "relaxed_in": "r²SCAN+rVV10", "starting_structure": "a calculated one from the Materials Project"}, "values": {"filled_shells": {"B 2p": {"electrons_per_atom": 0.8, "centre_eV": -4.42, "lower_mark_eV": -5.0, "upper_mark_eV": -3.2}, "Cl 3p": {"electrons_per_atom": 3.4, "centre_eV": -4.51, "lower_mark_eV": -7.9, "upper_mark_eV": -0.1}, "F 2p": {"electrons_per_atom": 5.4, "centre_eV": -2.85, "lower_mark_eV": -6.3, "upper_mark_eV": -0.6}}, "shares_within_0.3_eV_of_the_valence_band_top_percent": {"F 2p": 52, "Cl 3p": 47}, "shares_within_0.3_eV_of_the_conduction_band_bottom_percent": {"Cl 3p": 58, "F 2p": 34, "B 2p": 1, "the rest": 8}, "shares_of_the_highest_filled_state_percent": {"F 2p": 56, "Cl 3p": 44}, "shares_of_the_lowest_empty_state_percent": {"Cl 3p": 58, "F 2p": 33, "B 2p": 1, "the rest": 9}}, "ground_state": {"method": "r²SCAN+rVV10", "program": "our DFT code", "energy_above_hull_meV_per_atom": 0, "magnetic_order": "none"}, "run_times": {"this_property": ["Our DFT code, r²SCAN+rVV10 single point with density of states (32 atoms, 45 k-points, 490-point k-mesh for the density of states): 54 s on 16 vCPUs (AMD EPYC)."]}}